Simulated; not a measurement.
{"formula": "Na2Cu2ThSe4", "space_group": "C2/m", "property": "effective masses", "method": {"name": "r²SCAN without spin–orbit coupling or phonons, as the bare bands' conductivity masses, averaged over each edge's carriers at 300 K", "program": "The DFT code and BoltzTraP2 26.3.1", "known_error": "We have no test on the bands of thorium, whose masses depend strongly on the functional."}, "notes": ["A carrier's mass is the harmonic mean over directions.", "The distance to the next band is the least at one k-point, among the states within 0.1 eV of the edge.", "In reality an actinide's 5f bands are much changed by spin–orbit coupling and by correlation, which are left out, so the figures for any edge that is made of them are only a rough guide.", "The remaining notes are on the crystal's structure and ground state.", "r²SCAN puts Cu's and Ag's filled d levels too high, so such a compound's gap is typically 0.6 to 1.1 eV too narrow, and can close."], "structure": {"cell": {"a": 14.75, "b": 4.07, "c": 7.648, "beta": 113.65}, "sites": [["Na", "4i", 0.1353, 0, 0.5722], ["Cu", "4i", 0.3136, 0, 0.0035], ["Th", "2a", 0, 0, 0], ["Se", "4i", 0.2137, 0, 0.205], ["Se", "4i", 0.4836, 0, 0.2568]], "relaxed_in": "r²SCAN", "starting_structure": "a calculated one from the Alexandria database"}, "values": {"electron_mass_mₑ": 0.79, "electron_masses_by_direction_mₑ": {"along c": 0.49, "along b": 0.63, "normal to the bc plane": 5.8}, "electron_density_of_states_mass_mₑ": 1.1, "effective_density_of_conduction_states_at_300_K_per_cm3": 2.9e+19, "conduction_bottom_at": "Γ", "distance_to_the_next_conduction_band_eV": 0.64, "hole_mass_mₑ": 0.89, "hole_masses_by_direction_mₑ": {"along b": 0.33, "at 10° from a": 3.8, "at 10° from the normal to the ab plane": 12}, "hole_density_of_states_mass_mₑ": 1.9, "effective_density_of_valence_states_at_300_K_per_cm3": 6.6e+19, "valence_top_at": "Γ", "distance_to_the_next_valence_band_eV": 0.4}, "ground_state": {"method": "r²SCAN", "program": "dft", "energy_above_hull_meV_per_atom": 25, "magnetic_order": "none"}, "run_times": {"this_property": ["r²SCAN single point with band energies (9 atoms, 48 k-points, bands at 86 k-points): 21 s on 4 vCPUs (Intel Xeon).", "r²SCAN single point with band energies, 4 runs (9 atoms, 48 k-points): from 7 s (bands at 320 k-points) to 23 s (bands at 205 k-points) on 16 vCPUs, summing to 63 s.", "BoltzTraP2, band interpolation and Boltzmann transport (9 atoms, 3 bands, 518 irreducible k-points): 5 s on 4 vCPUs (Intel Xeon).", "Together these used 19 vCPU-minutes."]}}